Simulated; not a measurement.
{"formula": "CrNpF6", "space_group": "R-3", "property": "relaxed structure and formation energy", "method": {"name": "r²SCAN+U (U = 1 eV on Cr)", "program": "dft", "known_error": "On oxides and halides with a U in our tests, it missed measured formation enthalpies by 0.03 eV per atom and volumes by 1% on average."}, "notes": ["DFT took every step of the relaxation. No distortion of lower symmetry was looked for, except any that an order of spins or orbitals brings, so the crystal may be unstable against one.", "The values with spin–orbit coupling rest on a further run, with no atom moved and the spins started along c. All the others leave it out. With Pa to Cm we haven't tested the coupling's effect on the formation energy against measurement, and it can differ much between functionals and between programs.", "The hull is built from a list of measured and predicted phases of these elements, in the same method. Most of those were relaxed by a learned potential and then loosely by DFT, which in a few left the potential's cell as it was.", "The energies of the metals with a U, and of O₂, F₂ and Cl₂, each have a shift that is fitted to measured formation enthalpies.", "In our tests on fluorides of Cr and Co, the method favoured the metal's higher valence by about 0.2 eV per metal atom, which bears on the energy above the hull.", "The formation energy is relative to Cr's fitted energy, α-Np and F₂'s fitted energy.", "Our list of phases has no other structure of this formula, so none was compared.", "A partly filled 5f shell has several states in r²SCAN, and a calculation can end in one that is up to 0.1 eV per atom above the lowest, with another gap and another ranking of the magnetic orders. An order of the 5f electrons can distort a crystal far more here than it really does: in our tests it strained a cubic one by 3.5%.", "The moments on neptunium are the spins alone, without the orbital moment, which opposes the spin and is usually as large or larger. The real moments on neptunium, and their order, may be quite different, or they may vanish.", "Neptunium has no stable isotope, so this crystal is radioactive.", "With spin–orbit coupling a gap in r²SCAN+U is usually too narrow, so it needn't be nearer the real one than the gap without.", "r²SCAN+U can choose the wrong magnetic order, or give one to a crystal that really has none."], "caution": "Some of these results are doubtful; see the notes after them.", "values": {"formation_energy_eV_per_atom": -3.553, "energy_above_hull_meV_per_atom": 87, "band_gap_eV": 1.09, "gap_is_direct": true, "least_direct_gap_eV": 1.09, "density_g_per_cm3": 5.56, "volume_Å3_per_atom": 15.05, "magnetic_order": "ferromagnetic", "kind_of_order_is_decided_in_this_method": false, "net_moment_μB_per_formula_unit": 7.0, "formation_energy_with_spin_orbit_eV_per_atom": -3.523, "band_gap_with_spin_orbit_eV": 0.88, "dimensions_of_bonding": 3, "is_polar": false, "nearest_neighbours_Å": {"Cr–F": 1.92, "Np–F": 2.32}, "neighbours": {"Cr": "6 F at 1.92 Å [CrF₆ octahedron]", "Np": "6 F at 2.32 Å [NpF₆ octahedron]", "F": "1 Cr at 1.92 Å and 1 Np at 2.32 Å"}, "shortest_distances_of_other_pairs_Å": {"Cr–Np": 3.95}, "lowest_mixture_of_other_formulas": [{"formula": "CrF3", "space_group": "R-3c", "share_of_atoms": 0.5, "formation_energy_eV_per_atom": -3.044, "structure_is_from": "the Materials Project"}, {"formula": "NpF3", "space_group": "P6_3cm", "share_of_atoms": 0.5, "formation_energy_eV_per_atom": -4.234, "structure_is_by_analogy": true}], "energy_above_that_mixture_meV_per_atom": 87}, "structure": {"cell": {"a": 5.237, "c": 15.214}, "sites": [["Cr", "3a", 0, 0, 0], ["Np", "3b", 0, 0, 0.5], ["F", "18f", 0.002, 0.296, 0.0748]], "relaxed_in": "r²SCAN+U (U = 1 eV on Cr)", "before_relaxation": {"source": "a calculated one from the Alexandria database", "space_group": "C2/m", "cell": {"a": 10.213, "b": 6.021, "c": 5.793, "beta": 123.4}, "sites": [["Cr", "2a", 0, 0, 0], ["Np", "2d", 0, 0.5, 0.5], ["F", "4i", 0.2553, 0, 0.3441], ["F", "8j", 0.0426, 0.2395, 0.8026]]}}, "notes_on_the_results": {"notes": ["Opposed spins lay about as low or lower in the rougher runs, and that order may not have been relaxed in the structure by which parallel spins then gained, so the kind of order isn't decided.", "The crystal's relaxation began in space group C2/m with 8 atoms in the primitive cell, and didn't keep that symmetry, though it ended within 0.03 Å of some that it had lacked.", "Through its 6 F, Cr shares corners with 6 Np. Through its 6 F, Np shares corners with 6 Cr.", "Started from a learned potential's guess instead, DFT relaxes the crystal into another form, which isn't clearly lower.", "Occupations of the d shells' natural orbitals, out of 1 for each spin, with U = 1 eV on Cr: Cr, majority 0.97 × 3, 0.26 × 2 and minority 0.19 × 2, 0.08 × 3.", "The band gap is direct, at the zone-boundary point k = (0, 0.5, 1). Both edges of the gap belong to the majority spin. The valence bands are as high at Γ, to within 0.01 eV. r²SCAN puts the filled 5f levels of neptunium too high and the empty ones too low, so the real gap may be much wider than r²SCAN's, as it was by 1.5 to 2 eV in our tests of three dioxides. Here k is in the reciprocal axes of the conventional cell."]}, "run_times": {"relaxation_and_ground_state": ["The learned potential PET-OMat, first guess at the structure, which DFT may not use (8 atoms): 13 s on 4 vCPUs (Intel Xeon).", "r²SCAN+U single point, 35 runs (spin-polarised): from 21 s (8 atoms, 4×4×4 k-mesh, light settings) to 7.7 min (16 atoms, 32 k-points, light settings) on 4 vCPUs (Intel Xeon), summing to 53 min.", "r²SCAN+U single point, 19 runs (spin-polarised): from 30 s (8 atoms, 288 k-points) to 94 s (16 atoms, 160 k-points) on 16 vCPUs (Intel Xeon), summing to 18 min.", "r²SCAN+U search for the lowest filling of the orbitals, 2 runs (8 atoms, 16 k-points, spin-polarised, light settings): 24 to 27 s each on 4 vCPUs (Intel Xeon).", "r²SCAN+U relaxation, 14 runs (spin-polarised): from 20 s (8 atoms, 4×4×4 k-mesh, 2 steps) to 6.3 min (16 atoms, 36 k-points, 17 steps) on 16 vCPUs (Intel Xeon), summing to 34 min.", "r²SCAN+U single point with band energies, 3 runs (8 atoms, 7×7×7 k-mesh, spin-polarised): from 38 s (bands at 15 k-points) to 67 s (bands at 81 k-points) on 16 vCPUs (Intel Xeon), summing to 2.7 min.", "r²SCAN+U single point with band energies (8 atoms, 60 k-points, bands at 13 k-points, spin-polarised): 51 s on 4 vCPUs (Intel Xeon).", "r²SCAN+U+SOC single point with band energies, 2 runs (8 atoms, 60 k-points): 36 s (bands at 13 k-points) and 3.7 min (with a search for the band edges over many further k-points) on 16 vCPUs (Intel Xeon).", "Together these used 20 vCPU-hours."]}}